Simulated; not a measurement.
{"reaction": "GaBr3 → GaBr2 + Br", "what": "Loss of Br from gallium tribromide as a radical, in the gas", "about": "Each species is calculated as one uncharged molecule in vacuum, in its lowest form found, whatever its form in a real solid, liquid or vapour. Molecules are chosen to fill series, and some have never been made.", "series": ["Loss of Br from MBr3 as a radical, in the gas", "Loss of X from GaX3 as a radical, in the gas", "Loss of Br from GaBrZ2 as a radical, in the gas", "Loss of Br from GaBrₙH₃₋ₙ as a radical, in the gas", "Loss of Br from GaBrₙ as a radical, in the gas"], "method": {"program": "The DFT code, in Gaussian basis sets, with all electrons and scalar relativity (X2C).", "structures": "Shapes, conformers and spins were searched with the learned potential OrbMol-v2. The lowest few of each spin were then relaxed in PBE0-D3(BJ), which also gave the harmonic vibrations. That used x2c-TZVPPall on C and H, and the energies' basis on other atoms.", "energies": "Single points on those structures, each with a search for lower electronic states, in x2c-TZVPPall (quadruple zeta from K on) with added diffuse functions, and with no counterpoise correction. Open shells are unrestricted, and so is a singlet where that lowers it. Each species has the spin that is lowest in ωB97M-V, which is the main method. ωB97M(2) is a double hybrid.", "CCSD(T)": "On restricted Hartree–Fock orbitals, in x2c-TZVPPall, plus MP2's change on going to x2c-QZVPPall with added diffuse functions. Hf to Hg instead have cc-pwCVTZ-PP and cc-pwCVQZ-PP, with core potentials. The valence is correlated, with any shells just under it, and the rest is frozen. It isn't extrapolated to a complete basis.", "thermal_terms": "An ideal gas at 1 bar, of rigid rotors with PBE0-D3(BJ)'s unscaled harmonic vibrations. The entropy of modes under about 100 cm⁻¹ is damped by Grimme's formula. Only one conformer counts, so entropies and free energies of floppy molecules are rough. All the methods share these terms, and the spin–orbit shift.", "charges_and_bond_orders": "Intrinsic charges and spin populations come from the DFT code's own form of intrinsic atomic orbitals, and bond orders are Wiberg–Mayer indices in similar orbitals.", "spin_orbit_coupling": "Only degenerate radicals' first-order lowering is counted, from their PBE0 orbitals, or for a free atom from the DFT code's built-in PBE atom."}, "check_against_measurements": "This reaction counts as unchecked, as the check had too few cases like it. On 36 measured main-group bond enthalpies (nearly all to H, halogens or alkyls, and none of them to Ga or In), ωB97M-V is off by a mean of 10 kJ/mol (3.1%), and passes the marks that were set beforehand.", "check_of_the_search": "Of 139 random reactions that were searched again, with 2.5 times the effort and other random starts, 0 of 263 species and 2 of 32 saddles came out over 4 kJ/mol lower. The largest fall in a barrier was 41 kJ/mol (13%). The reaction enthalpies moved by a mean of 0.1 kJ/mol (0.04%). That leaves out 1 whose repeat hadn't ended.", "products_less_reactants": {"enthalpy_at_298_K_kJ_per_mol": {"ωB97M-V": 327.6, "PBE0-D3(BJ)": 332.9, "r²SCAN-D4": 334.1, "ωB97M(2)": 342.6, "CCSD(T)": 344.1}, "agreement": "The 5 values agree on its sign. They span 16 kJ/mol, or 5% of ωB97M-V's.", "its_parts_kJ_per_mol": {"ωB97M-V electronic energy": 345.1, "spin–orbit shift": -15.4, "PBE0-D3(BJ) zero-point energy": -3.4, "heating to 298 K": 1.4}, "PBE0-D3(BJ)_entropy_at_298_K_J_per_mol_K": 144, "ωB97M-V_Gibbs_energy_at_1_bar_kJ_per_mol": {"298 K": 285, "500 K": 255, "700 K": 225}, "D3(BJ)_dispersion's_part_of_PBE0's_value_kJ_per_mol": 6.1}, "the_broken_bond_in_PBE0-D3(BJ)": {"ligand": "Br", "distances_Å": {"Ga–Br": 2.251}, "bond_order": 1.05, "relaxed_force_constant_N_per_m": 221, "ligand's_intrinsic_charge_e": -0.2, "ligand's_Bader_charge_e": -0.47, "electronic_energy_to_part_the_unrelaxed_fragments_kJ_per_mol": 353, "their_relaxation_afterwards_kJ_per_mol": {"the rest": -4, "the ligand": 0}}, "ceilings_on_the_rate": {"method": "A rough ceiling, as no path was searched: the equilibrium constant, times the rate at which the two products would rejoin if every collision of hard spheres 5 Å across did so, and at most kT/h. A barrier to rejoining, a change of spin or the need to line up makes the real rate lower, perhaps by powers of ten. It's the forward rate alone, in the high-pressure limit, so a small molecule at a reactor's pressure can be far slower, and a surface far faster. The rates aren't checked against measurements, and an error of 10 kJ/mol changes one 8-fold at 300 °C. The methods share their entropies, whose error can be tenfold too, and isn't in the spread.", "200 °C": {"log10_of_the_rate_per_s": {"ωB97M-V": -18.9, "PBE0-D3(BJ)": -19.4, "r²SCAN-D4": -19.6, "ωB97M(2)": -20.5, "CCSD(T)": -20.7}, "spread_across_methods_in_powers_of_ten": 1.8, "in_ωB97M-V": {"set_by": "the products' parting", "ΔH_kJ_per_mol": 327, "log10_of_the_prefactor_of_exp(−ΔH/RT)_per_s": 17.2}}, "300 °C": {"log10_of_the_rate_per_s": {"ωB97M-V": -12.6, "PBE0-D3(BJ)": -13.0, "r²SCAN-D4": -13.2, "ωB97M(2)": -13.9, "CCSD(T)": -14.1}, "spread_across_methods_in_powers_of_ten": 1.5, "in_ωB97M-V": {"set_by": "the products' parting", "ΔH_kJ_per_mol": 327, "log10_of_the_prefactor_of_exp(−ΔH/RT)_per_s": 17.2}}, "400 °C": {"log10_of_the_rate_per_s": {"ωB97M-V": -8.1, "PBE0-D3(BJ)": -8.6, "r²SCAN-D4": -8.7, "ωB97M(2)": -9.3, "CCSD(T)": -9.4}, "spread_across_methods_in_powers_of_ten": 1.3, "in_ωB97M-V": {"set_by": "the products' parting", "ΔH_kJ_per_mol": 326, "log10_of_the_prefactor_of_exp(−ΔH/RT)_per_s": 17.2}}}, "species": [{"species": "GaBr3", "name": "gallium tribromide", "formula": "Br3Ga", "spin": "singlet", "starts_relaxed": {"by the learned potential": 16, "by DFT, until clearly higher": 3}, "in_PBE0-D3(BJ)": {"bonds_to_the_centre": [{"ligand": "Br", "count": 3, "distances_Å": {"Ga–Br": 2.251}, "bond_order": 1.05, "relaxed_force_constant_N_per_m": 221, "ligand's_intrinsic_charge_e": -0.2}], "angles_degrees": {"Br–Ga–Br": [120]}, "centre's_charge_e": {"intrinsic": 0.61, "Bader": 1.4}, "dipole_moment_D": 0.0, "highest_filled_level_eV": -8.67, "orbital_gap_eV": 6.29, "zero_point_energy_kJ_per_mol": 7.2, "entropy_at_298_K_J_per_mol_K": 355, "strongest_harmonic_infrared_bands_[cm⁻¹,km/mol]": [[111, 4], [349, 129]], "atoms_Å": "Ga 0.000 0.000 0.000; Br 0.598 -1.378 -1.676; Br -0.030 2.226 -0.329; Br -0.569 -0.849 2.005"}}, {"species": "GaBr2", "name": "gallium dibromide", "formula": "Br2Ga", "spin": "doublet", "⟨S²⟩_in_ωB97M-V": 0.755, "starts_relaxed": {"by the learned potential": 8, "by DFT, until clearly higher": 3}, "in_PBE0-D3(BJ)": {"bonds_to_the_centre": [{"ligand": "Br", "count": 2, "distances_Å": {"Ga–Br": 2.308}, "bond_order": 1.1, "relaxed_force_constant_N_per_m": 168, "ligand's_intrinsic_charge_e": -0.22}], "angles_degrees": {"Br–Ga–Br": [121]}, "centre's_charge_e": {"intrinsic": 0.43, "Bader": 0.96}, "centre's_intrinsic_spin_population": 0.63, "dipole_moment_D": 1.49, "highest_filled_level_eV": -6.88, "orbital_gap_eV": 2.73, "zero_point_energy_kJ_per_mol": 3.8, "entropy_at_298_K_J_per_mol_K": 324, "strongest_harmonic_infrared_bands_[cm⁻¹,km/mol]": [[244, 11], [308, 68]], "atoms_Å": "Ga 0.000 0.000 0.000; Br 1.708 -1.542 -0.178; Br -0.503 0.976 2.030"}}, {"species": "Br", "name": "bromine atom", "formula": "Br", "smiles": "[Br]", "spin": "doublet", "⟨S²⟩_in_ωB97M-V": 0.752}], "run_times": ["search over shapes, conformers and spins, with the learned potential OrbMol-v2, 2 runs (3 to 4 atoms): 10 to 18 s each on 4 vCPUs (AMD EPYC, Intel Xeon).", "PBE0-D3(BJ) relaxations and vibrations, in the DFT code, 3 runs (1 to 4 atoms): 7 to 244 s each on 4 vCPUs (AMD EPYC, Intel Xeon).", "single points in four functionals, with PBE0's charges and bond orders, in the DFT code, 3 runs (1 to 4 atoms): 12 to 42 s each on 4 vCPUs (AMD EPYC, Intel Xeon).", "CCSD(T) in a triple-zeta basis, and MP2 in a quadruple-zeta one, in the DFT code (4 atoms): 26 s on 16 vCPUs (AMD EPYC).", "CCSD(T) in a triple-zeta basis, and MP2 in a quadruple-zeta one, in the DFT code (3 atoms): 27 s on 8 vCPUs (AMD EPYC).", "CCSD(T) in a triple-zeta basis, and MP2 in a quadruple-zeta one, in the DFT code (1 atoms): 4 s on 4 vCPUs (AMD EPYC).", "PBE0-D3(BJ) single points of the two unrelaxed fragments, in the DFT code (3 atoms): 7 s on 4 vCPUs (AMD EPYC)."]}